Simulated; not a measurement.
{"formula": "Ba6HfO8", "space_group": "Fm-3m", "property": "Seebeck coefficient against doping and temperature", "of": {"carriers": "electrons"}, "method": {"name": "Boltzmann equation at a constant relaxation time, on r²SCAN's bands with spin–orbit coupling", "program": "The DFT code and BoltzTraP2 26.3.1", "known_error": "In our only tests with gaps over 1 eV in r²SCAN, on three oxides and TiCoSb, whose gaps reach 2.2 eV, it fell short of all 14 measured coefficients, typically by a third."}, "notes": ["BoltzTraP2 interpolated the bands from 31 k-points that symmetry leaves distinct, and misses further points near the edges by about 2 meV.", "Each mass is that of one parabolic band with as many electrons and the same conductivity or Seebeck coefficient.", "While one sign of carrier conducts, the coefficient depends on how the relaxation time changes with energy, and not on its length. The second set of values has scattering in proportion to the density of states, which in doped crystals missed measurements by more, nearly always falling short, and sometimes had the wrong sign.", "Doping only moves the Fermi level in the static crystal's bands, which is crude at 10²¹ per cm³. Phonon drag and polarons are left out, and whether the crystal can be so doped or so heated isn't calculated.", "The remaining notes are on the crystal's structure and ground state.", "The gap in r²SCAN is typically 20 to 30% too narrow, by our tests."], "structure": {"cell": {"a": 10.761}, "sites": [["Ba", "24d", 0, 0.25, 0.25], ["Hf", "4a", 0, 0, 0], ["O", "8c", 0.25, 0.25, 0.25], ["O", "24e", 0.1992, 0, 0]], "relaxed_in": "r²SCAN", "starting_structure": "a calculated one from the Alexandria database"}, "values": {"net_doping_per_cm3": [1e+18, 1e+19, 1e+20, 1e+21], "seebeck_coefficient_microvolt_per_K": {"300 K": [-431, -239, -84, -50], "600 K": [-528, -332, -156, -90], "900 K": [-602, -406, -225, -124]}, "seebeck_coefficient_with_scattering_by_density_of_states_microvolt_per_K": {"300 K": [-378, -190, -52, -4], "600 K": [-468, -273, -99, -6], "900 K": [-521, -324, -139, -21]}, "conductivity_over_relaxation_time_1e18_per_ohm_m_s": {"300 K": [0.044, 0.43, 4.1, 32], "600 K": [0.041, 0.41, 3.9, 32], "900 K": [0.038, 0.38, 3.7, 32]}, "fermi_level_above_the_conduction_band_bottom_eV": {"300 K": [-0.06, 0.0, 0.12, 0.41], "600 K": [-0.19, -0.06, 0.1, 0.39], "900 K": [-0.33, -0.15, 0.05, 0.37]}, "conductivity_mass_in_electron_masses": {"300 K": [0.64, 0.65, 0.69, 0.87], "600 K": [0.69, 0.69, 0.73, 0.87], "900 K": [0.74, 0.74, 0.77, 0.89]}, "seebeck_mass_in_electron_masses": {"300 K": [0.62, 0.62, 0.64, 1.7], "600 K": [0.65, 0.66, 0.7, 1.6], "900 K": [0.77, 0.78, 0.85, 1.6]}, "highest_power_factor_over_relaxation_time_1e10_W_per_m_K2_s": {"300 K": 8.2, "600 K": 26, "900 K": 49}, "doping_at_that_power_factor_per_cm3": {"300 K": 1e+21, "600 K": 1e+21, "900 K": 1e+21}, "seebeck_coefficient_at_that_power_factor_microvolt_per_K": {"300 K": -50, "600 K": -90, "900 K": -124}, "with_a_coefficient_of_at_least_100_microvolt_per_K": {"highest_power_factor_over_relaxation_time_1e10_W_per_m_K2_s": {"300 K": 3.2, "600 K": 14}, "doping_at_that_power_factor_per_cm3": {"300 K": 4e+19, "600 K": 4e+20}, "seebeck_coefficient_at_that_power_factor_microvolt_per_K": {"300 K": -134, "600 K": -100}}, "gap_of_these_bands_eV": 2.75}, "ground_state": {"method": "r²SCAN", "program": "dft", "energy_above_hull_meV_per_atom": 67, "magnetic_order": "none"}, "notes_on_the_results": {"notes": ["The bands have a gap of 2.75 eV, against a gap of 2.82 eV without spin–orbit coupling.", "Within 0.3 eV of their bottom, the conduction bands have minima at Γ (one valley).", "The highest power factor is sought among the dopings of 10¹⁷ to 10²¹ per cm³ that give the coefficient the carriers' own sign, and leave the Fermi level within 0.5 eV of the gap. At 300, 600 and 900 K it is still rising at one of those limits. At 300 and 600 K its coefficient is under 100 μV/K in size, so the carriers' own conduction of heat would leave a poor thermoelectric."]}, "run_times": {"this_property": ["r²SCAN+SOC single point with band energies, 2 runs (15 atoms, 3×3×3 k-mesh): 8 s (bands at 10 k-points) and 23 s (bands at 43 k-points) on 16 vCPUs (Intel Xeon).", "r²SCAN+SOC single point with band energies (15 atoms, 3×3×3 k-mesh, bands at 2 k-points): 19 s on 4 vCPUs (Intel Xeon).", "BoltzTraP2, band interpolation and Boltzmann transport (15 atoms, 18 bands, 31 irreducible k-points): 5 s on 4 vCPUs (AMD EPYC).", "BoltzTraP2, band interpolation and search for valleys (15 atoms, 18 bands, 31 irreducible k-points): 2 s on 4 vCPUs (AMD EPYC).", "Together these used 10 vCPU-minutes."]}}